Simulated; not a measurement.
{"formula": "Ni5ZrO4(BO3)2", "space_group": "Pmc2_1", "property": "band gap", "method": {"name": "HSE06, without phonons or spin–orbit coupling", "program": "dft", "known_error": "In our tests on 44 magnetic insulators of 3d metals, HSE06 missed the measured gap, mostly an edge of absorption, by 0.7 eV on average, and was usually too wide."}, "notes": ["Excitations within a partly filled d shell can absorb light far below this gap.", "The remaining notes are on the crystal's structure and ground state.", "r²SCAN+U can choose the wrong magnetic order, or give one to a crystal that really has none."], "caution": "The crystal's structure or ground state is in some doubt; see the notes after the results.", "structure": {"cell": {"a": 3.116, "b": 9.248, "c": 12.38}, "sites": [["Ni", "2a", 0, 0.2311, 0], ["Ni", "2a", 0, 0.2346, 0.2767], ["Ni", "2a", 0, 0.2376, 0.5681], ["Ni", "2b", 0.5, 0.0112, 0.1665], ["Ni", "2b", 0.5, 0.237, 0.7774], ["Zr", "2b", 0.5, 0.4878, 0.3987], ["B", "2b", 0.5, 0.0288, 0.4217], ["B", "2b", 0.5, 0.4759, 0.1417], ["O", "2a", 0, 0.1382, 0.7072], ["O", "2a", 0, 0.1419, 0.1376], ["O", "2a", 0, 0.3502, 0.4269], ["O", "2a", 0, 0.3677, 0.8585], ["O", "2b", 0.5, 0.1018, 0.5187], ["O", "2b", 0.5, 0.1039, 0.3252], ["O", "2b", 0.5, 0.1221, 0.9218], ["O", "2b", 0.5, 0.3764, 0.6373], ["O", "2b", 0.5, 0.3966, 0.0463], ["O", "2b", 0.5, 0.4014, 0.2387]], "relaxed_in": "r²SCAN+U (U = 2.4 eV on Ni)", "starting_structure": "a calculated one from the Materials Project"}, "values": {"band_gap_eV": 2.97, "gap_type": "direct", "valence_top_at": "Γ", "conduction_bottom_at": "Γ", "least_direct_gap_eV": 2.97, "sizes_of_the_largest_moments_within_atomic_spheres_μB": {"Ni": 1.69, "O": 0.12}}, "ground_state": {"method": "r²SCAN+U", "program": "dft", "energy_above_hull_meV_per_atom": 51, "band_gap_eV": 1.96, "magnetic_order": "ferrimagnetic", "kind_of_order_is_decided_in_this_method": false}, "notes_on_the_results": {"notes": ["Both edges belong to the minority spin.", "The remaining notes are on the crystal's structure and ground state.", "The magnetic order is undecided, since the lowest states are too close to rank with confidence."]}, "run_times": {"this_property": ["HSE06 single point with band energies (36 atoms, 24 k-points, bands at 4 k-points, spin-polarised): 3.0 min on 16 vCPUs (AMD EPYC)."]}}